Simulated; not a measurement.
{"material": "amorphous P₁₂Ge₁₁As₉Se₆₈", "nominal_atomic_percent": {"As": 9.0, "Ge": 11.0, "P": 12.0, "Se": 68.0}, "how_its_cells_were_made": "A learned potential (a NEP) cooled 6 melts of about 100 atoms (starting temperature 1200 K) at 0.7 K/ps, under 0.3 GPa, and another, PET-MAD, annealed them. VASP, in r²SCAN+rVV10 without spin, then relaxed each glass's atoms and volume at 0 K. The melts were cooled under a load, which was chosen to bring six trial glasses near their measured densities. So fast a quench leaves more disorder than a real glass has, and the composition may really crystallise or unmix.", "cell": "Number 6 of 6. One cell's values scatter about the glass's.", "atoms_in_the_cell": {"As": 9, "Ge": 11, "P": 13, "Se": 70}, "structure": {"method": "A learned potential's quench, last relaxed in r²SCAN+rVV10 by our DFT code.", "cubic_cell_side_angstrom": 14.592, "positions_angstrom": {"As": [[13.81, 8.63, 4.73], [2.8, 10.21, 9.39], [12.55, 6.39, 14.41], [1.68, 2.38, 5.65], [4.52, 0.63, 12.68], [3.34, 1.81, 1.45], [10.96, 10.93, 9.15], [4.07, 7.19, 11.08], [13.6, 13.66, 11.46]], "Ge": [[9.57, 13.08, 11.85], [14.31, 11.84, 8.68], [10.19, 14.49, 3.51], [9.67, 3.34, 2.79], [9.98, 4.48, 11.14], [3.9, 5.28, 3.16], [9.55, 8.31, 8.04], [5.64, 1.49, 7.19], [7.86, 14.14, 6.3], [2.7, 2.82, 8.88], [7.07, 5.81, 12.49]], "P": [[6.7, 10.49, 2.52], [6.14, 11.0, 7.02], [8.56, 7.03, 5.27], [0.59, 5.34, 4.06], [6.2, 7.38, 1.85], [12.0, 6.34, 9.8], [8.82, 12.73, 0.86], [0.56, 6.41, 2.05], [7.49, 5.04, 0.97], [3.86, 11.15, 4.52], [10.17, 5.55, 4.96], [2.06, 13.11, 2.43], [11.26, 1.59, 11.93]], "Se": [[5.57, 3.85, 6.95], [3.83, 2.94, 12.39], [6.97, 11.51, 0.45], [1.71, 11.98, 4.38], [10.28, 11.03, 12.76], [10.97, 3.5, 13.07], [3.13, 0.29, 3.36], [1.16, 10.32, 7.59], [0.81, 13.6, 9.85], [10.41, 6.86, 11.3], [1.37, 9.55, 11.22], [3.52, 0.78, 8.0], [11.36, 4.2, 9.24], [4.88, 9.28, 1.77], [2.99, 12.07, 0.89], [13.83, 12.64, 0.35], [5.19, 0.72, 0.4], [6.45, 10.86, 9.08], [13.06, 10.71, 10.37], [2.68, 6.06, 1.27], [11.42, 1.71, 2.62], [6.38, 7.85, 11.54], [6.78, 0.91, 11.85], [8.06, 14.13, 2.54], [13.36, 0.43, 7.18], [4.49, 4.4, 8.95], [7.68, 4.18, 10.83], [7.98, 11.82, 5.92], [7.27, 0.32, 8.46], [14.05, 7.35, 12.72], [5.84, 6.38, 3.92], [6.25, 0.74, 5.03], [10.52, 0.05, 13.4], [5.71, 4.71, 14.11], [13.96, 4.75, 0.94], [9.94, 11.16, 2.08], [0.08, 14.15, 1.91], [11.57, 12.61, 2.93], [0.56, 0.25, 5.61], [2.55, 5.51, 5.12], [1.89, 2.61, 11.1], [10.52, 5.53, 2.62], [10.04, 1.59, 10.14], [8.81, 6.24, 14.05], [0.64, 12.95, 13.08], [12.06, 8.6, 2.98], [7.18, 13.15, 11.9], [3.34, 9.09, 12.39], [3.54, 7.94, 8.87], [8.76, 3.7, 4.96], [0.74, 3.38, 7.66], [5.88, 9.14, 5.76], [10.43, 13.26, 9.63], [3.41, 9.01, 5.22], [12.12, 7.74, 8.16], [4.85, 3.15, 2.76], [13.65, 6.22, 5.38], [9.6, 9.88, 10.8], [4.28, 12.21, 6.54], [10.05, 0.29, 5.84], [13.9, 5.82, 10.98], [8.37, 6.23, 7.41], [1.23, 8.69, 3.58], [12.85, 12.76, 6.98], [0.05, 3.16, 4.01], [9.85, 8.89, 5.64], [8.07, 8.6, 2.34], [13.5, 1.53, 11.76], [12.92, 8.6, 0.81], [8.21, 2.86, 0.99]]}}, "density": {"method": "The volume that VASP's r²SCAN+rVV10 gave after the learned potential's quench.", "known_error": "It was about 4% under the measured density in 32 chalcogenide glasses and films.", "g_per_cm3": 3.96}, "thermal_conductivity": {"method": "Calculated by the harmonic theory of Allen and Feldman, in r²SCAN+rVV10 without spin, by our plane-wave PAW DFT code. That relaxed the cell's atoms again at its volume, to 0.003 eV/Å, and found its force constants by perturbation theory, at 300 eV and Γ. They were interpolated to 4×4×4 wavevectors, with the long-ranged forces of the Born charges. A mode's diffusivity sums its couplings to the others by the heat flux, and we gave that sum's delta function a Gaussian's standard deviation of 0.4 meV, which is four spacings of the lower half of the modes. The modes have Bose–Einstein statistics, and the structure is frozen at every temperature. Anharmonicity, the long free paths of sound waves, any electrons' heat and a film's interfaces are left out.", "known_error": "It usually reads low, and it failed its check on changes. For about 35 chalcogenide glasses and films at room temperature, it gave a median of about 0.75 of the measured value, and 0.6 to 1.15 for eight in ten. Most bulk selenides read about 0.7, as did Ge₂Sb₂Te₅, the best-measured film, while one laboratory's films and two Te-rich glasses mostly read high. It followed the changes among bulk Ge–Ga–Se glasses, but among like tellurides it did worse than assuming none. Other temperatures are unchecked, and many such glasses soften or crystallise below 600 K.", "at_300_k_w_per_m_k": 0.138, "along_x_y_and_z_at_300_k_w_per_m_k": [0.138, 0.158, 0.117], "by_temperature_w_per_m_k": {"100 K": 0.126, "150 K": 0.133, "200 K": 0.135, "250 K": 0.137, "300 K": 0.138, "400 K": 0.139, "500 K": 0.139, "600 K": 0.139}}, "dielectric_response": {"method": "Perturbation theory in r²SCAN+rVV10 by our DFT code, on one shifted k-point, with the ions' part from the harmonic modes at Γ. One soft mode can dominate that part in a cell.", "known_error": "These weren't checked against measurements, and defect levels in a quenched cell's gap can inflate them. In 99 chalcogenide cells the electronic constant was a median 6% above that of a method in VASP, and the static one 9%. In this cell, the program warned that the k-points may be too few for this response.", "electronic_dielectric_constant": 7.27, "static_dielectric_constant": 13.4, "mean_born_charges_e": {"As": 1.59, "Ge": 2.4, "P": 1.68, "Se": -0.89}}, "run_times": ["r²SCAN+rVV10 relaxation, perturbation theory with a field and Allen–Feldman sums in our DFT code (103 atoms): 1,082 s on 16 vCPUs (AMD EPYC)."]}